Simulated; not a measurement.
{"formula": "Sr2GdBiO6", "space_group": "P2_1/c", "property": "electric field gradients and quadrupole couplings", "method": {"name": "r²SCAN", "program": "dft", "known_error": "In our tests on 74 crystals, none a known magnet or with a U, 83 quadrupole couplings lay typically 10% from the measured ones, but small ones can be far off, and in four salts with nearly degenerate d orbitals Fe's Mössbauer splittings were mostly 1.6 to 3 times too large."}, "notes": ["The gradients are for atoms at rest. Vzz is the tensor's principal value of largest size. A coupling is the size of eQVzz/h, for the isotope's tabulated quadrupole moment Q (Stone, IAEA, INDC(NDS)-0833, 2021, and for Bi arXiv:2503.19488). A site's number counts its element's sites in the structure's order. The gradients are calculated with harder PAW data than usual, which can change the gradients at elements other than Bi by about a tenth.", "Spin–orbit coupling is left out, which can move the gradients at and beside Gd and Bi. In our tests it moved some heavy elements' by next to nothing, and Bi's in Bi₂Se₃ by over half.", "The gradient at Gd is less sure than the known error says: in our tests on three metals, Gd's was 0.4 to 1.6 times the measured one.", "The gradients are those of the magnetic state, whose order, uneven filling of the orbitals or slight distortion can give a site a gradient or an asymmetry that the structure's symmetry forbids. Where it makes a site's atoms differ, the largest is given. An NQR line leaves out the hyperfine field of that order, which would split it.", "The remaining notes are on the crystal's structure and ground state.", "The gap in r²SCAN is typically 20 to 30% too narrow, by our tests.", "r²SCAN can choose the wrong magnetic order, or give one to a crystal that really has none."], "caution": "The crystal's structure or ground state is in some doubt; see the notes after the results.", "values": {"sites": {"Sr": {"Vzz_1e21_V_per_m2": -5.21, "asymmetry": 0.06, "isotope": "87Sr", "quadrupole_coupling_size_MHz": 38.4, "highest_NQR_line_MHz": 6.4}, "Gd": {"Vzz_1e21_V_per_m2": 3.18, "asymmetry": 0.66, "isotope": "155Gd", "quadrupole_coupling_size_MHz": 97.7, "highest_NQR_line_MHz": 52.2}, "Bi": {"Vzz_1e21_V_per_m2": 3.66, "asymmetry": 0.79, "Vzz_axis": "at 49° to its shortest bond (to O)", "isotope": "209Bi", "quadrupole_coupling_size_MHz": 37.4, "highest_NQR_line_MHz": 5.9}, "O1": {"Vzz_1e21_V_per_m2": 8.69, "asymmetry": 0.08, "isotope": "17O", "quadrupole_coupling_size_MHz": 5.38, "highest_NQR_line_MHz": 1.61}, "O2": {"Vzz_1e21_V_per_m2": 8.48, "asymmetry": 0.22, "isotope": "17O", "quadrupole_coupling_size_MHz": 5.25, "highest_NQR_line_MHz": 1.56}, "O3": {"Vzz_1e21_V_per_m2": 8.44, "asymmetry": 0.23, "isotope": "17O", "quadrupole_coupling_size_MHz": 5.22, "highest_NQR_line_MHz": 1.55}}}, "structure": {"cell": {"a": 5.918, "b": 6.054, "c": 10.292, "beta": 124.91}, "sites": [["Sr", "4e", 0.2618, 0.0451, 0.7499], ["Gd", "2a", 0, 0, 0], ["Bi", "2d", 0.5, 0, 0.5], ["O", "4e", 0.1653, 0.0348, 0.2606], ["O", "4e", 0.2637, 0.6969, 0.0489], ["O", "4e", 0.3596, 0.2155, 0.0526]], "relaxed_in": "r²SCAN", "starting_structure": "a calculated one from the Materials Project"}, "ground_state": {"method": "r²SCAN", "program": "dft", "energy_above_hull_meV_per_atom": 0, "magnetic_order": "antiferromagnetic", "kind_of_order_is_decided_in_this_method": false}, "notes_on_the_results": {"notes": ["By Löwdin's projections, Bi's p orbital along the axis of Vzz holds 0.56 electrons, and the two across it 0.57 each on average. These counts move charge from anions to cations, so they compare only between sites with like neighbours, and to about 0.03 electron. In our tests an imbalance of under 0.2 electron followed the gradient poorly.", "The remaining notes are on the crystal's structure and ground state.", "Learned potentials relaxed some other structures of this formula and put them higher, and DFT didn't calculate them, so one may still be lower.", "The magnetic order is undecided, since the lowest states are too close to rank with confidence.", "The gap depends on the order: in r²SCAN and on the same k-points, another state, with a net moment of 7.0 μB per formula unit, has a gap that is 0.12 eV narrower."]}, "run_times": {"this_property": ["r²SCAN single point with electric field gradients (20 atoms, 140 k-points, spin-polarised, 800 eV cutoff): 4.7 min on 16 vCPUs (Intel Xeon).", "r²SCAN single point (20 atoms, 140 k-points, spin-polarised): 2.2 min on 16 vCPUs (Intel Xeon).", "Together these used 1.9 vCPU-hours."]}}